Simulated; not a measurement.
{"formula": "Ba2AuTe3", "space_group": "Cmcm", "property": "optical response and colour of a metal", "method": {"name": "r²SCAN+rVV10", "program": "dft", "known_error": "In our tests on 21 metals, its reflectance near 633 nm missed the measured one by 4 percentage points in the median, but by 19 to 28 in copper, TiN and AuAl₂, and in an earlier test by 38 in VN."}, "notes": ["The spectrum is that of independent particles, without local fields or spin–orbit coupling. The free electrons' damping isn't calculated, but taken as 0.1 eV. The transitions between bands are smeared by 0.1 eV, and their lifetimes, which would smooth peaks and dips, are left out.", "A reflectance is a flat surface's at normal incidence, and the colour is that of its mirror reflection in daylight. They and ε are means over polarisations. The film is free-standing and has that mean ε, and the sunlight is AM1.5G. The sphere is far smaller than the wavelength, and a value for a range is a mean over photon energy.", "The lowest plasmon is taken as the first energy at which ε₁ rises through zero with an ε₂ under 2, or under 5 if that zero is sharp. The strongest peak of energy loss can lie far higher. Over 8 eV ε₁ often grazes zero, so the plasmon can be many eV wide, and another zero could have counted. Its energy hasn't been tested against measurement."], "values": {"unscreened_plasma_energy_of_free_electrons_eV": 1.62, "least_unscreened_plasma_energy_over_polarisations_eV": 0.99, "polarisation_of_plasmon_and_onset": "along a", "lowest_plasmon_eV": 11.12, "interband_onset_eV": null, "reflectance_percent": {"450 nm": 30, "550 nm": 21, "633 nm": 18, "650 nm": 16}, "permittivity_at_633_nm": {"ε1": 5.7, "ε2": 1.4}, "interband_ε2": {"0.5 eV": 20, "0.75 eV": 16, "1 eV": 12, "1.25 eV": 5.2, "1.5 eV": 1.6, "2 eV": 1.5, "3 eV": 8.2, "5 eV": 6.8}, "colour_CIELAB": {"L*": 53, "a*": 2, "b*": -14, "C*": 14}, "sunlight_absorbed_by_an_opaque_piece_percent": 70, "daylight_through_a_10_nm_film_percent": 76, "width_of_hyperbolic_range_eV": 0.0, "absorption_of_a_small_sphere_in_water_um2_per_um3": {"400 to 700 nm": 5.0, "700 to 1350 nm": 12}, "mean_interband_ε2_from_800_to_2500_nm": 11}, "structure": {"cell": {"a": 4.77, "b": 13.627, "c": 13.342}, "sites": [["Ba", "4a", 0, 0, 0], ["Ba", "4c", 0, 0.252, 0.25], ["Au", "4c", 0, 0.5423, 0.25], ["Te", "4c", 0, 0.944, 0.25], ["Te", "8f", 0, 0.3335, 0.5809]], "relaxed_in": "r²SCAN+rVV10", "starting_structure": "a calculated one from the Alexandria database"}, "ground_state": {"method": "r²SCAN+rVV10", "program": "dft", "energy_above_hull_meV_per_atom": 111, "magnetic_order": "none"}, "notes_on_the_results": {"notes": ["The free electrons' plasma energy is 1.62 eV (2.4 along a, 1.1 along b and 1.0 along c). The plasmon is given for light polarised along a, where the crystal conducts best. That polarisation's ε₁ first rises through zero at 0.91 eV, but with an ε₂ of 2.9 that is too damped to count as a plasmon. With such a loss a zero counts only if its width is under a fifth of its energy, and this one's width is 0.19 eV, which depends on the assumed damping. The lowest zero that is sharp, or has little loss, is the plasmon at 11.12 eV. By axis, the lowest plasmons are: none under 8 eV (a zero at 0.91 eV is too damped) along a, 1.49 eV (a zero at 0.18 eV is too damped) along b and 1.48 eV (a zero at 0.14 eV is too damped) along c.", "Up to 8 eV, the mean ε₂ of the transitions between bands has local peaks of 20 at 0.5 eV, 9.1 at 3.1 eV and 8.0 at 4.2 eV. For light polarised along a, the ε₂ of the transitions between bands is already over 1 at 0.3 eV, the lowest energy that is looked at, so no onset is given. A clear window, in which it stays under 1 just above the plasmon, is looked for only where the plasmon lies under 5 eV.", "At 633 nm, depending on the polarisation, it reflects 22% along a, 15% along b and 16% along c, a contrast of 7 points.", "Between 0.5 and 5 eV, a small sphere of it in water absorbs with its most prominent peak at 1.37 eV, where its cross-section for each volume is 36 μm² per μm³ and ε is −2.9 + 2.3i for the polarisation that absorbs most. By 5 eV that cross-section has risen further, to 45. The sphere's plasmon needs ε₁ near −3.5 and a small ε₂.", "From 0.3 eV, the lowest energy that is looked at, to 1.49 eV, ε₁ is negative for one polarisation and positive for another, and that is the widest of several such stretches. But to count as hyperbolic it has to be larger in size than ε₂ in both, and no such range is 0.05 eV wide. Within that stretch it comes nearest at 1.24 eV, where ε is 4.1 + 4.5i along a, −6.1 + 6.5i along b and −3.9 + 5.7i along c."]}, "run_times": {"this_property": ["r²SCAN+rVV10 single point with independent-particle optics (12 atoms, 180 k-points, 90-point k-mesh for the optics, 223 bands, k·p interpolation between the k-points): 86 s on 16 vCPUs (Intel Xeon)."]}}